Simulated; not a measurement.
{"series": "Exchange of hydroxide, oxide or water for Br⁻, and a proton, to give M(IV) with 1 × bromide, at a net charge of 0", "what_changes": "the element M", "about": "These values are gathered from the members' own records, and the series may have further members that aren't given here. A pair of members is compared in the methods that have both. The methods disagree on it if two put it in opposite orders, each by more than any stated margin, and it's otherwise too close to tell if one is within that margin. Signs are counted likewise. A percentage is null where the mean size is within the margin. Agreement between methods doesn't show that they're right.", "quantities": [{"quantity": "log₁₀ K of exchange, with 12 outer waters", "methods_and_checks": ["Single points in def2-TZVPD and SMD water, with any CCSD(T) in a local approximation (DLPNO) and near its basis limit, on B3LYP-D4's structures and vibrations of the lowest forms that a learned potential proposed, at 25 °C. Any CCSD(T) has ωB97M-V's outer waters. All methods share their arrangements, which scatter by about 6 kJ/mol a solute, so small differences between members may be chance. We found too few measured constants of this sort to check it. As a rough guide, this is the check of our binding constants. Against 553 binding constants that were measured, or follow from measured constants, ωB97M-V's values with 12 outer waters were 2.5 powers of ten off on average (50% of their mean size), with a mean error of +1.8.", {"for": ["Ti"], "about": "The local approximation can err more for a metal's oxo ions than for other species. On seven such reactions it was within 0.04 eV of canonical CCSD(T) for four, and off by 1.0, 2.2 and 2.3 powers of ten for the rest, the last being for HMnO₄'s pKa with no outer waters, which it puts at −2.0 against the canonical −4.3 (about 50% off)."}], "members": [{"member": "Ti", "note": "[Ti(OH)₄(H₂O)₂] + Br⁻ + H⁺ ⇌ [TiBr(OH)₃(H₂O)₂] + H₂O.", "ωB97M-V": -1.6, "PBE0-D3(BJ)": -2.0, "r²SCAN-D4": -3.9, "CCSD(T)": 0.0}, {"member": "Zr", "note": "[Zr(OH)₄(H₂O)₂] + Br⁻ + H⁺ ⇌ [ZrBr(OH)₃(H₂O)₂] + H₂O.", "ωB97M-V": 0.8, "PBE0-D3(BJ)": 0.7, "r²SCAN-D4": -1.0, "CCSD(T)": 2.3}, {"member": "Hf", "note": "[Hf(OH)₄(H₂O)₂] + Br⁻ + H⁺ ⇌ [HfBr(OH)₃(H₂O)₂] + H₂O. Its record lists a doubt.", "ωB97M-V": 0.8, "PBE0-D3(BJ)": 0.1, "r²SCAN-D4": -1.3, "CCSD(T)": 1.8}], "agreement": {"margin": 0.5, "all methods": {"on_each_member's_sign": {"agree": 0, "disagree": 2, "too_close_to_tell": 1}, "on_each_pair's_order": {"agree": 2, "disagree": 0, "too_close_to_tell": 1}}, "PBE0-D3(BJ) against ωB97M-V": {"on_each_member's_sign": {"agree": 2, "disagree": 0, "too_close_to_tell": 1}, "on_each_pair's_order": {"agree": 2, "disagree": 0, "too_close_to_tell": 1}, "mean_difference": -0.4, "mean_absolute_difference_as_percent_of_the_mean_size": 37.5, "mean_absolute_difference_in_changes_between_members_as_percent_of_their_mean_size": 25.0}, "r²SCAN-D4 against ωB97M-V": {"on_each_member's_sign": {"agree": 1, "disagree": 2}, "on_each_pair's_order": {"agree": 2, "disagree": 0, "too_close_to_tell": 1}, "mean_difference": -2.07, "mean_absolute_difference_as_percent_of_the_mean_size": 193.8, "mean_absolute_difference_in_changes_between_members_as_percent_of_their_mean_size": 20.8}, "CCSD(T) against ωB97M-V": {"on_each_member's_sign": {"agree": 2, "disagree": 0, "too_close_to_tell": 1}, "on_each_pair's_order": {"agree": 2, "disagree": 0, "too_close_to_tell": 1}, "mean_difference": 1.37, "mean_absolute_difference_as_percent_of_the_mean_size": 128.1, "mean_absolute_difference_in_changes_between_members_as_percent_of_their_mean_size": 25.0}}}, {"quantity": "log₁₀ K of exchange, with no outer waters", "methods_and_checks": ["Single points in def2-TZVPD and SMD water, with any CCSD(T) in a local approximation (DLPNO) and near its basis limit, on B3LYP-D4's structures and vibrations of the lowest forms that a learned potential proposed, at 25 °C. Each species' form was chosen by ωB97M-V, allowing for outer waters, and so needn't be its lowest without them, or in another method. We found too few measured constants of this sort to check it. As a rough guide, this is the check of our binding constants. Against 553 binding constants that were measured, or follow from measured constants, ωB97M-V's values with no outer waters were 9.3 powers of ten off on average (185% of their mean size), with a mean error of +9.3.", {"for": ["Ti"], "about": "The local approximation can err more for a metal's oxo ions than for other species. On seven such reactions it was within 0.04 eV of canonical CCSD(T) for four, and off by 1.0, 2.2 and 2.3 powers of ten for the rest, the last being for HMnO₄'s pKa with no outer waters, which it puts at −2.0 against the canonical −4.3 (about 50% off)."}], "members": [{"member": "Ti", "note": "[Ti(OH)₄(H₂O)₂] + Br⁻ + H⁺ ⇌ [TiBr(OH)₃(H₂O)₂] + H₂O.", "ωB97M-V": 5.7, "PBE0-D3(BJ)": 9.1, "r²SCAN-D4": 7.4, "LC-ωPBE-D3(BJ)": 9.3, "CCSD(T)": 9.0}, {"member": "Zr", "note": "[Zr(OH)₄(H₂O)₂] + Br⁻ + H⁺ ⇌ [ZrBr(OH)₃(H₂O)₂] + H₂O.", "ωB97M-V": 5.8, "PBE0-D3(BJ)": 9.3, "r²SCAN-D4": 7.7, "LC-ωPBE-D3(BJ)": 9.4, "CCSD(T)": 9.0}, {"member": "Hf", "note": "[Hf(OH)₄(H₂O)₂] + Br⁻ + H⁺ ⇌ [HfBr(OH)₃(H₂O)₂] + H₂O. Its record lists a doubt.", "ωB97M-V": 5.5, "PBE0-D3(BJ)": 8.8, "r²SCAN-D4": 7.2, "LC-ωPBE-D3(BJ)": 9.1, "CCSD(T)": 8.2}], "agreement": {"margin": 0.5, "all methods": {"on_each_member's_sign": {"agree": 3, "disagree": 0}, "on_each_pair's_order": {"agree": 0, "disagree": 0, "too_close_to_tell": 3}}, "PBE0-D3(BJ) against ωB97M-V": {"on_each_member's_sign": {"agree": 3, "disagree": 0}, "on_each_pair's_order": {"agree": 0, "disagree": 0, "too_close_to_tell": 3}, "mean_difference": 3.4, "mean_absolute_difference_as_percent_of_the_mean_size": 60.0, "mean_absolute_difference_in_changes_between_members_as_percent_of_their_mean_size": null}, "r²SCAN-D4 against ωB97M-V": {"on_each_member's_sign": {"agree": 3, "disagree": 0}, "on_each_pair's_order": {"agree": 0, "disagree": 0, "too_close_to_tell": 3}, "mean_difference": 1.77, "mean_absolute_difference_as_percent_of_the_mean_size": 31.2, "mean_absolute_difference_in_changes_between_members_as_percent_of_their_mean_size": null}, "LC-ωPBE-D3(BJ) against ωB97M-V": {"on_each_member's_sign": {"agree": 3, "disagree": 0}, "on_each_pair's_order": {"agree": 0, "disagree": 0, "too_close_to_tell": 3}, "mean_difference": 3.6, "mean_absolute_difference_as_percent_of_the_mean_size": 63.5, "mean_absolute_difference_in_changes_between_members_as_percent_of_their_mean_size": null}, "CCSD(T) against ωB97M-V": {"on_each_member's_sign": {"agree": 3, "disagree": 0}, "on_each_pair's_order": {"agree": 0, "disagree": 0, "too_close_to_tell": 3}, "mean_difference": 3.07, "mean_absolute_difference_as_percent_of_the_mean_size": 54.1, "mean_absolute_difference_in_changes_between_members_as_percent_of_their_mean_size": null}}}, {"quantity": "the product's shortest bond from the centre to that ligand, in Å", "methods_and_checks": ["B3LYP-D4 in C-PCM water, with no outer waters. Each species' form was chosen by ωB97M-V, allowing for outer waters, and so needn't be its lowest without them, or in another method."], "members": [{"member": "Ti", "note": "In [TiBr(OH)₃(H₂O)₂].", "B3LYP-D4": 2.701}, {"member": "Zr", "note": "In [ZrBr(OH)₃(H₂O)₂].", "B3LYP-D4": 2.758}, {"member": "Hf", "note": "In [HfBr(OH)₃(H₂O)₂].", "B3LYP-D4": 2.75}]}]}